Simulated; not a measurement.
{"formula": "AgZnInF6", "space_group": "P-31c", "property": "band gap", "method": {"name": "HSE06, without phonons or spin–orbit coupling, but for the values that name the coupling", "program": "dft", "known_error": "In our tests on 80 compounds of Cu or Ag, HSE06 missed the measured gap by 0.35 eV on average, and was usually too narrow."}, "structure": {"cell": {"a": 5.514, "c": 9.975}, "sites": [["Ag", "2b", 0, 0, 0], ["Zn", "2c", "1/3", "2/3", 0.25], ["In", "2d", "2/3", "1/3", 0.25], ["F", "12i", 0.0069, 0.3722, 0.1404]], "relaxed_in": "r²SCAN", "starting_structure": "a calculated one from the Alexandria database"}, "values": {"band_gap_eV": 3.57, "gap_type": "direct", "valence_top_at": "Γ", "conduction_bottom_at": "Γ", "least_direct_gap_eV": 3.57, "band_gap_with_spin_orbit_eV": 3.5}, "ground_state": {"method": "r²SCAN", "program": "dft", "energy_above_hull_meV_per_atom": 37, "band_gap_eV": 2.02, "magnetic_order": "none"}, "notes_on_the_results": {"notes": ["The gap with spin–orbit coupling is HSE06's, less the 0.07 eV that the coupling takes from the gap in r²SCAN on this structure."]}, "run_times": {"this_property": ["HSE06 single point with band energies (18 atoms, 48 k-points, bands at 4 k-points): 97 s on 16 vCPUs (Intel Xeon).", "r²SCAN+SOC single point with band energies (18 atoms, 48 k-points, with a search for the band edges over many further k-points): 13 s on 16 vCPUs (AMD EPYC).", "Together these used 29 vCPU-minutes.", "Of these, the runs added for a study of the band edges with spin–orbit coupling (methods run: r²SCAN+SOC) used 3.5 vCPU-minutes.", "A calculation may also rest on runs that weren't added for it."]}}